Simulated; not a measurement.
{"kind": "a ferroelectric domain wall's energy and its barrier to moving", "material": "BaTiO₃", "phase": "the tetragonal perovskite (P4mm), whose non-polar parent is cubic", "condition": "a bulk crystal strained across its polar axis, by −2% in both directions, with c relaxed, as in a film", "wall": "180° wall on (110)", "method": "Plane-wave PAW DFT at 0 K, with no applied field and no zero-point energy, in our DFT code, whose builds are named with the runs below. The main method is r²SCAN+rVV10, on whose forces the structures were relaxed. The periodic cell has 55 sites and two walls, and is 30 Å long. Its first two vectors are the single domain's, and its third was free, under that domain's own stress, so that the energies are enthalpies. The two domains were joined at a plane and relaxed, from 2 starts. The learned potential PET-MAD then relaxed 15 shaken or shifted copies of one wall, and found no other low form that passed our tests. The step is a climbing elastic band of 5 images, on which one wall moves by 2.75 Å to its next like place, everywhere at once. PET-MAD relaxed 2 starting paths, and DFT 1 of them, with steps that the potential proposed. All that was done again in r²SCAN and PBEsol, each from its own relaxed crystal. The values in LDA and HSE06 are single points on the main method's structures, which tend to agree better than separate relaxations would. In one test such points' barriers in the LDA and HSE06 changed by 15 mJ/m² with the cell's length, or about a fifth of a typical 180° wall's. Our DFT code's energies are on a 6×4×1 k-mesh through Γ, where the relaxations had it shifted, at a cutoff of 540 eV (510 in HSE06). Its search for lower electronic states was on for each of those points, which were closed shells, without spin. A real wall moves far more easily, by small nuclei and with the help of heat.", "numerical_checks": "In a few early wurtzites and PbTiO₃, VASP's wall energies and barriers on the same structures lay within 3% of these. In 19 walls a search three times as wide changed no energy by over 0.1%, and lowered no barrier by over 3.4 mJ/m² (7%). In short cells of 17 wurtzites and PbTiO₃ the RPA's wall energies lay 3 to 14% over r²SCAN's, and its barriers within 9%. In AgI, CuI and CuBr its energies were 25 to 290% higher, and its barriers up to 41%. In nine fluorites its energies lay within 3%, but for the Pbca wall's, which were about 10 mJ/m² (35 to 71%) lower, and its barriers were up to 54% higher. In longer cells GaN's values moved by under 1%, and the energy and barrier of PbTiO₃'s 90° wall by 1.5 and 11%.", "series": ["The 180° wall on (110), in bulk BaTiO₃ that is strained across its polar axis, changing the biaxial strain"], "lab_check": "No measured barrier or binding energy was found, nor any directly measured wall energy, so those are unchecked. The check on walls' widths was missed. In the main method PbTiO₃'s 90° wall has a width 2ξ of 3.5 Å, against 10 to 15 Å imaged at room temperature (65 to 77% less), and its energy of 70 mJ/m² is 40% above an estimate from those images (both as quoted in arXiv:cond-mat/0109257). Its 180° wall on SrTiO₃'s lattice goes from −90% to +90% in 1.4 cells, against 2 to 3 (arXiv:2209.01912). BaTiO₃'s 90° wall couldn't be compared, since its unstrained tetragonal phase is unstable at 0 K. PbTiO₃'s c/a is 1.086 in the main method and 1.167 in plain r²SCAN, against 1.064 at room temperature (2 and 10% more; doi:10.1107/S2052520616005114). Fe paired with an oxygen vacancy pins walls more than Nb does, as the hardening of PZT suggests (PMC5458888).", "wall_energy_mJ_per_m2": {"r²SCAN+rVV10": 25.6, "r²SCAN": 33.2, "PBEsol": 26.7, "LDA": 28.7, "HSE06": 27.4}, "barrier_to_one_step_mJ_per_m2": {"r²SCAN+rVV10": 66.7, "r²SCAN": 108.7, "PBEsol": 60.7, "LDA": 78.1, "HSE06": 88.4}, "agreement": "The methods agree on the sign of the wall's energy, and span 23% of the largest value. The methods agree on the sign of the barrier, and span 44% of the largest value.", "frame": "The wall lies in the xy plane, with the domain A above it and B below, and a step moves it upwards, so that B grows. From the non-polar parent, A's cations are shifted against its anions towards +x, and B's towards −x, and at a 90° wall both towards +z as well. A row is a line of atoms along x.", "in_r²SCAN+rVV10": {"single_domain": {"lattice_Å": {"a": 3.888, "c": 4.192}, "tensile_stress_GPa": {"a": -6.3, "c": 0.0}, "change_of_polarisation_as_the_wall_passes_by_Berry_phases_µC_per_cm2": 92.3}, "expansion_across_the_wall_pm": 0, "offset_of_A's_Ti_lattice_from_B's_along_x_and_y_pm": [29, 0], "width_2ξ_of_a_tanh_profile_Å": 3.1, "largest_polar_shift_along_y_in_the_wall_Å": 0.0, "rows_across_the_wall": {"columns": "element, height above the wall (Å), shift along x (Å) from the middle of its 12 or 6 oxygens", "rows": ["Ba -6.9 -0.143", "Ti -6.9 -0.226", "Ba -4.1 -0.144", "Ti -4.1 -0.223", "Ba -1.4 -0.073", "Ti -1.4 -0.206", "Ba 1.4 0.073", "Ti 1.4 0.206", "Ba 4.1 0.144", "Ti 4.1 0.223", "Ba 6.9 0.144", "Ti 6.9 0.225"]}, "bonds_and_charges": {"about": "An ion's neighbours are the counter-ions within 1.27 times the mean of its three shortest bonds.", "in_a_domain": {"Ba": {"ions_by_number_of_neighbours": {"12": 1}, "shortest_mean_longest_bond_Å": [2.756, 2.825, 2.947], "least_and_most_Bader_charge": [1.57, 1.57]}, "Ti": {"ions_by_number_of_neighbours": {"6": 1}, "shortest_mean_longest_bond_Å": [1.819, 2.001, 2.372], "least_and_most_Bader_charge": [2.29, 2.29]}, "O": {"least_and_most_Bader_charge": [-1.29, -1.27]}}, "within_2.9_Å_of_the_wall": {"O": {"least_and_most_Bader_charge": [-1.29, -1.27]}, "Ba": {"ions_by_number_of_neighbours": {"12": 2}, "shortest_mean_longest_bond_Å": [2.753, 2.824, 2.924], "least_and_most_Bader_charge": [1.57, 1.57]}, "Ti": {"ions_by_number_of_neighbours": {"6": 2}, "shortest_mean_longest_bond_Å": [1.828, 2.0, 2.363], "least_and_most_Bader_charge": [2.29, 2.29]}}, "the_same_at_the_top_of_the_step": {"Ba": {"ions_by_number_of_neighbours": {"12": 3}, "shortest_mean_longest_bond_Å": [2.733, 2.824, 2.942], "least_and_most_Bader_charge": [1.56, 1.56]}, "Ti": {"ions_by_number_of_neighbours": {"6": 3}, "shortest_mean_longest_bond_Å": [1.823, 1.998, 2.368], "least_and_most_Bader_charge": [2.29, 2.32]}, "O": {"least_and_most_Bader_charge": [-1.34, -1.27]}}}, "step": {"wall's_area_in_the_cell_Å2": 23.0, "images'_energies_meV": [0, 12, 60, 96, 76, 26, 0], "share_of_the_step's_dipole_by_formal_charges": [0.0, 0.13, 0.3, 0.5, 0.64, 0.81, 1.0], "furthest_move": "Ti, by 0.30 Å", "field_that_would_tilt_every_image_below_the_start_to_first_order_MV_per_cm": 5.4}}, "in_r²SCAN": {"lattice_Å": {"a": 3.892, "c": 4.263}, "tensile_stress_GPa": {"a": -5.6, "c": 0.0}, "change_of_polarisation_as_the_wall_passes_by_Berry_phases_µC_per_cm2": 104.0, "width_2ξ_Å": 3.0}, "in_PBEsol": {"lattice_Å": {"a": 3.876, "c": 4.175}, "tensile_stress_GPa": {"a": -6.0, "c": 0.0}, "change_of_polarisation_as_the_wall_passes_by_Berry_phases_µC_per_cm2": 93.8, "width_2ξ_Å": 3.1}, "band_edges": {"about": "On the k-mesh, with the potentials lined up in the middles of the domains.", "r²SCAN+rVV10": {"gap_of_a_single_domain_eV": 2.334, "gap_of_the_cell_with_walls_eV": 2.319, "shifts_of_its_valence_and_conduction_edges_eV": [0.0, -0.01]}, "HSE06": {"gap_of_a_single_domain_eV": 3.438, "gap_of_the_cell_with_walls_eV": 3.421, "shifts_of_its_valence_and_conduction_edges_eV": [0.01, -0.01]}}, "structure_in_r²SCAN+rVV10": {"about": "The atoms within 5.5 Å of the plane where the domains were joined, in Å.", "cell": [[4.192, 0.0, 0.0], [0.0, 5.498, 0.0], [-0.001, 2.749, 30.25]], "atoms": ["O 2.139 1.272 -5.498", "O 2.139 4.021 -5.498", "Ba -0.078 2.646 -4.123", "Ti 1.940 -0.103 -4.124", "O 0.120 -0.103 -4.123", "O 2.136 4.022 -2.747", "O 2.136 1.270 -2.747", "Ba -0.047 -0.103 -1.370", "Ti 1.934 2.646 -1.377", "O 0.106 2.646 -1.380", "O 2.084 1.271 0.003", "O 2.084 4.020 0.003", "Ba 0.023 2.646 1.375", "Ti 2.234 5.396 1.382", "O -0.129 5.395 1.386", "O 2.032 4.019 2.753", "O 2.032 1.273 2.753", "Ba 0.054 5.395 4.129", "Ti 2.228 2.646 4.128", "O -0.144 2.646 4.128"]}, "run_times": ["r²SCAN+rVV10 relaxation of the unit cell in our DFT code, with starts or steps proposed by the learned potential PET-MAD, and its Berry phases, 2 runs (5 atoms): 30 to 33 s each on 8 vCPUs (AMD EPYC).", "r²SCAN+rVV10 relaxations and elastic bands of a clean wall in our DFT code, with starts or steps proposed by the learned potential PET-MAD (55 atoms): 957 s on 8 vCPUs (AMD EPYC).", "r²SCAN+rVV10 single points in our DFT code, with a search for lower electronic states (55 atoms): 265 s on 8 vCPUs (AMD EPYC).", "LDA single points in our DFT code, with a search for lower electronic states (55 atoms): 72 s on 8 vCPUs (AMD EPYC).", "HSE06 single points in our DFT code, with a search for lower electronic states (55 atoms): 45 s on one H200.", "r²SCAN relaxation of the unit cell in our DFT code, with starts or steps proposed by the learned potential PET-MAD, and its Berry phases, 2 runs (5 atoms): 31 to 33 s each on 8 vCPUs (AMD EPYC).", "r²SCAN relaxations and elastic bands of a clean wall in our DFT code, with starts or steps proposed by the learned potential PET-MAD (55 atoms): 912 s on 8 vCPUs (AMD EPYC).", "r²SCAN single points in our DFT code, with a search for lower electronic states (55 atoms): 222 s on 8 vCPUs (AMD EPYC).", "PBEsol relaxation of the unit cell in our DFT code, with starts or steps proposed by the learned potential PET-MAD, and its Berry phases, 2 runs (5 atoms): 37 to 43 s each on 8 vCPUs (AMD EPYC).", "PBEsol relaxations and elastic bands of a clean wall in our DFT code, with starts or steps proposed by the learned potential PET-MAD (55 atoms): 722 s on 8 vCPUs (AMD EPYC).", "PBEsol single points in our DFT code, with a search for lower electronic states (55 atoms): 54 s on 8 vCPUs (AMD EPYC)."]}